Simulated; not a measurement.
{"formula": "ScAlTe3", "space_group": "Ama2", "property": "orbital make-up of the electronic states", "method": {"name": "r²SCAN+rVV10, with Löwdin's projections of the states", "program": "our DFT code", "known_error": "In our tests on 61 crystals, our DFT code and VASP agreed within 0.05 eV on a centre and 1 point on a share nine times in ten, but another choice of orbitals often changes a share by 10 to 60% of itself, and typically moves a centre by 0.1 eV, or by 0.3 for an early metal's d and 0.7 for a metal's p."}, "notes": ["Our DFT code projects the states on free atoms' orbitals, made orthogonal by Löwdin's method, and our own script averages over energy, so counts and shares are approximate.", "A shell's centre is the mean energy of the middle 80% of its filled states, over all its element's atoms, and its marks are the means around their 10% and 90% points. Its count includes its share of the bonds, so a formally empty shell has one too.", "Energies are from the valence-band top, and states are counted down to −17 eV. A shell may have gaps between its marks, so its centre is a mean and needn't be a level. Weight in a distant band can pull a mark far out, and the centre too.", "The shares of the highest filled and the lowest empty state are means over any states that are degenerate with them. Those within 0.3 eV can differ, since a flatter band nearby can outweigh that state.", "The rest of the states lies in shells that aren't named, such as most elements' outer s, or in no orbital, as between the atoms. Most metals' empty p shells aren't projected on, so their neighbours' counts and shares take in part of that weight.", "The d shell of Sc is wide enough to take in part of the neighbours' states, so its weight in the filled states can be too high.", "These states are calculated without spin–orbit coupling, which would split Te 5p.", "The remaining notes are on the crystal's structure and ground state.", "Without spin–orbit coupling, a narrow gap in r²SCAN+rVV10 of a compound of Sb, Te, Hg or Tl can be too wide as well as too narrow.", "With spin–orbit coupling a gap in r²SCAN+rVV10 is usually too narrow, so it needn't be nearer the real one than the gap without."], "values": {"filled_shells": {"Sc 3d": {"electrons_per_atom": 1.6, "centre_eV": -2.3, "lower_mark_eV": null, "upper_mark_eV": -1.1}, "Al 3p": {"electrons_per_atom": 1.8, "centre_eV": null, "lower_mark_eV": null, "upper_mark_eV": -1.8}, "Te 5s": {"electrons_per_atom": 1.7, "centre_eV": -10.97, "lower_mark_eV": -11.7, "upper_mark_eV": -8.0}, "Te 5p": {"electrons_per_atom": 4.5, "centre_eV": -2.35, "lower_mark_eV": -4.5, "upper_mark_eV": -1.0}}, "shares_within_0.3_eV_of_the_valence_band_top_percent": {"Te 5p": 93, "Sc 3d": 4, "the rest": 2}, "shares_within_0.3_eV_of_the_conduction_band_bottom_percent": {"Sc 3d": 75, "Te 5p": 6, "Al 3p": 4, "Te 5s": 2, "the rest": 13}, "shares_of_the_highest_filled_state_percent": {"Te 5p": 97, "Sc 3d": 1, "the rest": 2}, "shares_of_the_lowest_empty_state_percent": {"Sc 3d": 68, "Te 5p": 8, "Te 5s": 1, "Al 3p": 1, "the rest": 21}}, "structure": {"cell": {"a": 4.152, "b": 23.335, "c": 6.892}, "sites": [["Sc", "4b", 0.25, 0.1709, 0], ["Al", "4b", 0.25, 0.3725, 0.0813], ["Te", "4b", 0.25, 0.0732, 0.7312], ["Te", "4b", 0.25, 0.2722, 0.2595], ["Te", "4b", 0.25, 0.3878, 0.7106]], "relaxed_in": "r²SCAN+rVV10", "starting_structure": "a calculated one from the Alexandria database"}, "ground_state": {"method": "r²SCAN+rVV10", "program": "our DFT code", "energy_above_hull_meV_per_atom": 18, "magnetic_order": "none"}, "notes_on_the_results": {"notes": ["Part of Al 3p lies far down, among the s bands, which pull its lower mark down to −11.1 eV, and can pull its centre too, which comes out at −5.14 eV, so neither is given as a value.", "Part of Sc 3d lies far down, among the s bands, which pull its lower mark down to −7.0 eV, so that isn't given as a value."]}, "run_times": {"this_property": ["Our DFT code, r²SCAN+rVV10 single point with density of states (10 atoms, 175 k-points, 1,134-point k-mesh for the density of states): 66 s on 16 vCPUs (AMD EPYC)."]}}